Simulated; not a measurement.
{"formula": "La3Y4S8", "space_group": "C2/m", "property": "orbital make-up of the electronic states", "method": {"name": "r²SCAN, with Löwdin's projections of the states", "program": "our DFT code", "known_error": "In our tests on 61 crystals, our DFT code and VASP agreed within 0.05 eV on a centre and 1 point on a share nine times in ten, but another choice of orbitals often changes a share by 10 to 60% of itself, and typically moves a centre by 0.1 eV, or by 0.3 for an early metal's d and 0.7 for a metal's p."}, "notes": ["Our DFT code projects the states on free atoms' orbitals, made orthogonal by Löwdin's method, and our own script averages over energy, so counts and shares are approximate.", "A shell's centre is the mean energy of the middle 80% of its filled states, over all its element's atoms, and its marks are the means around their 10% and 90% points. Its count includes its share of the bonds, so a formally empty shell has one too.", "Energies are from the Fermi level, and states are counted down to −12 eV, or −17 for La 5d, Y 4d and S 3p. A shell may have gaps between its marks, so its centre is a mean and needn't be a level. Weight in a distant band can pull a mark far out, and the centre too.", "Densities of states are of both spins, and are converged to about 5%, except beside narrow peaks and in dips. Those at the Fermi level are averaged over about 0.1 eV, so beside a steep edge they take in its tail.", "The rest of the states lies in shells that aren't named, such as most elements' outer s, or in no orbital, as between the atoms. Most metals' empty p shells aren't projected on, so their neighbours' counts and shares take in part of that weight.", "The d shells of La and Y are wide enough to take in part of the neighbours' states, so their weight in the filled states and at the Fermi level can be too high.", "The f shell of La is empty in the free atom, so its count is mixed in from other states, and its weight in the filled states and at the Fermi level depends much on the projection."], "structure": {"cell": {"a": 11.382, "b": 11.391, "c": 7.998, "beta": 134.56}, "sites": [["La", "2a", 0, 0, 0], ["La", "4e", 0.25, 0.25, 0], ["Y", "2b", 0, 0.5, 0], ["Y", "2d", 0, 0.5, 0.5], ["Y", "4f", 0.25, 0.25, 0.5], ["S", "4g", 0, 0.2568, 0], ["S", "4h", 0, 0.2569, 0.5], ["S", "4i", 0.2618, 0, 0.5125], ["S", "4i", 0.2652, 0, 0.0164]], "relaxed_in": "r²SCAN", "starting_structure": "a calculated one from the Alexandria database"}, "values": {"filled_shells": {"La 5d": {"electrons_per_atom": 2.1, "centre_eV": null, "lower_mark_eV": null, "upper_mark_eV": -0.4}, "La 4f": {"electrons_per_atom": 0.2, "centre_eV": -2.92, "lower_mark_eV": -5.2, "upper_mark_eV": -0.2}, "Y 4d": {"electrons_per_atom": 1.9, "centre_eV": null, "lower_mark_eV": null, "upper_mark_eV": -0.4}, "S 3p": {"electrons_per_atom": 4.6, "centre_eV": -4.73, "lower_mark_eV": -5.8, "upper_mark_eV": -3.7}}, "states_at_the_fermi_level_per_eV_per_atom": 0.35, "mean_states_per_eV_per_atom_in_ranges_from_the_fermi_level": {"−1.5 to 0 eV": 0.22, "−0.3 to 0 eV": 0.34, "0 to 0.3 eV": 0.45, "0 to 1.5 eV": 0.68}, "shares_at_the_fermi_level_percent": {"Y 4d": 47, "La 5d": 31, "La 4f": 8, "S 3p": 8, "the rest": 6}, "states_at_the_fermi_level_per_eV_per_atom_of_its_element": {"La 5d": 0.55, "La 4f": 0.15, "Y 4d": 0.62, "S 3p": 0.053}}, "ground_state": {"method": "r²SCAN", "program": "our DFT code", "energy_above_hull_meV_per_atom": 41, "magnetic_order": "none"}, "notes_on_the_results": {"notes": ["Part of La 5d lies far down, among the s bands, which pull its lower mark down to −11.5 eV, and can pull its centre too, which comes out at −4.22 eV, so neither is given as a value.", "Part of Y 4d lies far down, among the s bands, which pull its lower mark down to −11.0 eV, and can pull its centre too, which comes out at −4.12 eV, so neither is given as a value.", "Within 1.5 eV of the Fermi level the density of states, per eV and atom and averaged over about 0.1 eV, is highest (1.35) at the upper end of that range. Within 1.5 eV of the Fermi level it is lowest (0.045) at the lower end of that range."]}, "run_times": {"this_property": ["Our DFT code, r²SCAN single point with density of states (15 atoms, 6×6×6 k-mesh, 1,200-point k-mesh for the density of states): 77 s on 16 vCPUs (AMD EPYC)."]}}